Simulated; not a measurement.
{"step": "Al(C2H5)2(hfac)* → Al(C2H5)(hfac)* + C2H5*", "abbreviations": {"hfac": "hexafluoroacetylacetonate, C5HO2F6"}, "face": "θ-CuAl₂(001)", "about": "Part of a network of reactions for the thermal atomic layer deposition of CuAl2 on itself. The slab was cut from the crystal at rev-vdW-DF2's lattice (a = 6.044, c = 4.870 Å), and is 7.1 Å thick, with its lowest 55% of atoms held and Al outermost. In rev-vdW-DF2 it had the lowest surface energy of 29 endings of 9 low-index faces that aren't polar, each in its smallest cell, at chemical potentials midway between those of the film's equilibria with its two neighbouring solids. In rev-vdW-DF2's tests of this slab with Cl, CO and an adatom, a finer k-mesh than the energies' moved an energy of adsorption by up to 0.07 eV (5.8%), a wider cell (where the site was the same) by 0.02 eV (1.8%), and more held layers by 0.10 eV (8.0%), where the percentages are of those energies' mean size. The film is taken to be this form of the crystal, though it may grow in another, or be amorphous.", "method": "Plane-wave PAW DFT in our DFT code. rev-vdW-DF2 made the structures and vibrations, from starts that learned potentials proposed, and r²SCAN+rVV10, optB88-vdW and RPBE are single points on those structures. optB88-vdW is close kin to rev-vdW-DF2, so their agreement shows little, and RPBE has no dispersion, so it binds large fragments too weakly. A star marks what is adsorbed. Each fragment is alone in its cell on a clean face, where a film that grows is crowded and rough. Energies are electronic, with no zero-point energy unless they say so. The slab is Al80Cu30, with its lowest 60 atoms held, in a cell of 1.83 nm² by 27.5 Å, with a dipole correction. Its k-mesh is 2×2 shifted for structures and 3×3 for energies, which are extrapolated from a Gaussian smearing of 0.2 eV. Each energy had a search for lower electronic states. rev-vdW-DF2's also tested for a magnet, and the other methods have spin only where it found one. Wavenumbers are with the slab held still, so by the reduced mass the stretch of a bond to one of its atoms is too low, by up to about half where that atom is much the lighter. Reactants and products are each at their lowest found, and apart, from runs that aren't among those timed here. Free molecules and solids were relaxed in rev-vdW-DF2 too, in cells and meshes of their own, and each method has one cutoff for them and the slab. Atoms count as bonded within 1.22 times the sum of their covalent radii plus 0.1 Å, and hollows of different stacking aren't told apart.", "search": "The learned potential PET-MAD began 18 scans and 40 guesses with the bonds half made, and refined the lowest, which it also tried at 24 other places. Another learned potential climbed from 32 copies of the lowest tops. DFT tried 3 of the lowest paths, and a lower one may exist. Moves between sites and conformers are taken to be faster than the step. One calculator jumped between all these structures, which is the likely cause of any warning on its trajectory's energy.", "known_errors": ["Against 15 barriers of small molecules on Ru, Rh, Ir and NiAl, derived from measurements (three are those of functionals that match molecular beams, one of them RPBE), the mean absolute error was 0.41 eV (46% of the mean size) in rev-vdW-DF2, 0.50 (55%) in r²SCAN+rVV10, 0.35 (39%) in optB88-vdW and 0.16 (18%) in RPBE. On average rev-vdW-DF2 put the 7 from the gas 0.56 eV (77%) too low, the 5 splittings on the surface 0.29 eV (31%) too low and the 3 recombinations 0.28 eV (22%) too high. In rev-vdW-DF2, 29 differences between them of over 0.2 eV (0.87 on average) were 58% off, and 86% had the right sign. So rev-vdW-DF2 missed our pass mark (0.2 eV and 25%, with differences under 50% off and 85% right in sign). RPBE met it. Trends between faces are barely tested. No measured case had a halogen, a precursor or a large ligand, or was on Mo or a silicide.", "In all 26 whole reactions that were checked against tabulated enthalpies (of metal halides, carbonyls and RuO₄), all four methods put the way from the gaseous precursor to the film too far uphill, by a mean 1.6 to 1.9 eV a molecule (47% to 57% of the mean size). Their spread doesn't show this error, and how it's shared among the steps is unknown.", "A random 162 steps were searched again on PET-MAD alone, about three times as hard and from another seed. In rev-vdW-DF2 its top was over 0.1 eV lower (about 14% of a typical barrier) in 24, and that much higher in 11. Only 10 of the lower ones were converged saddles that lead to the products, and those were at most 0.5 eV lower.", "As a test of the program alone, VASP made r²SCAN+rVV10 single points on the same structures for 1099 steps of smaller fragments without spin. Its barriers differed from our DFT code's by a mean 0.004 eV (0.6% of their mean size), and by at most 0.03."], "outcome": "The top is a saddle that was converged on DFT's forces, with a negative curvature along its mode. DFT relaxations from its two sides gave the structures before and after it. Those could stop at 0.05 eV/Å, so either may be a shelf and no true minimum.", "top_above_the_reactants_eV": {"rev-vdW-DF2": 0.47, "r²SCAN+rVV10": 0.48, "optB88-vdW": 0.52, "RPBE": 0.56, "range": "0.09 eV, 18% of their mean size (0.05 eV without RPBE)"}, "top_above_the_free_molecule_eV": {"rev-vdW-DF2": -2.08, "r²SCAN+rVV10": -2.18, "optB88-vdW": -2.3, "RPBE": 0.02, "range": "2.32 eV, 141% of their mean size (0.22 eV without RPBE)", "signs": "too near zero to tell"}, "reaction_energy_eV": {"rev-vdW-DF2": -0.33, "r²SCAN+rVV10": -0.37, "optB88-vdW": -0.3, "RPBE": -0.56, "range": "0.26 eV, 67% of their mean size (0.07 eV without RPBE)", "signs": "agree"}, "rates": {"about": "By transition-state theory, at kT/h over the highest in free energy of the top and the two sides, with no tunnelling, diffusion or count of equivalent paths. Where two fragments meet, a constant is per site, and is to be multiplied by both coverages. The adsorbate's atoms vibrate harmonically on a rigid slab, with imaginary modes and those under 50 cm⁻¹ raised to that, which understates the entropy of what is loosely bound.", "°C": [200, 300, 400], "forward": {"rev-vdW-DF2_zero_point_change_to_the_top_eV": -0.03, "rev-vdW-DF2_prefactor_over_the_top_at_300_°C_per_s": "4.2e+12", "log10_rate_constant_per_s": {"rev-vdW-DF2": [7.9, 8.7, 9.3], "r²SCAN+rVV10": [7.8, 8.7, 9.3], "optB88-vdW": [7.4, 8.3, 9.0], "RPBE": [7.0, 8.0, 8.7], "range": [0.9, 0.7, 0.6], "range_without_RPBE": [0.5, 0.4, 0.3]}}, "backward": {"rev-vdW-DF2_zero_point_change_to_the_top_eV": -0.02, "rev-vdW-DF2_prefactor_over_the_top_at_300_°C_per_s": "4.8e+11", "log10_rate_constant_per_s": {"rev-vdW-DF2": [3.4, 4.8, 5.9], "r²SCAN+rVV10": [2.9, 4.4, 5.5], "optB88-vdW": [3.1, 4.6, 5.7], "RPBE": [0.0, 2.1, 3.5], "range": [3.4, 2.7, 2.4], "range_without_RPBE": [0.5, 0.4, 0.4]}}, "from_the_gas": {"about": "Of an ideal gas that is trapped at every collision, and then either leaves or takes this step, on 15 sites a nm².", "collisions_per_site_and_s_at_10_Pa": [4700.0, 4300.0, 4000.0], "log10_chance_per_collision": {"rev-vdW-DF2": [0.0, 0.0, 0.0], "r²SCAN+rVV10": [0.0, 0.0, 0.0], "optB88-vdW": [0.0, 0.0, 0.0], "RPBE": [-7.8, -7.7, -7.6], "range": [7.8, 7.7, 7.6], "range_without_RPBE": [0.0, 0.0, 0.0]}}}, "in_rev-vdW-DF2": {"apart": {"Al(C2H5)2(hfac)*": "O to 1 Al (×2); C to 1 Al", "Al(C2H5)(hfac)*": "Al to 3 Al; O to 1 Al (×2); C to 1 Al", "C2H5*": "C to 1 Al"}, "along_the_path": {"before": {"eV_against_the_top_on_the_structures_mesh": -0.48, "parting_Al1–C9_Å": 1.99, "bonded": "O to 1 Al (×2); C to 1 Al"}, "top": {"eV_against_the_top_on_the_structures_mesh": 0.0, "parting_Al1–C9_Å": 2.52, "bonded": "Al to 3 Al; C to 1 Al (×2); O to 1 Al (×2)"}, "after": {"eV_against_the_top_on_the_structures_mesh": -0.05, "parting_Al1–C9_Å": 2.98, "bonded": "Al to 3 Al; C to 1 Al (×2); O to 1 Al (×2)"}}, "at_the_top": {"bonds_to_the_slab_Å": {"Al1–Al(s)": [2.73, 2.76, 3.13], "C9–Al(s)": [2.13], "O16–Al(s)": [1.91], "C17–Al(s)": [2.23], "O21–Al(s)": [1.96]}, "own_bonds_Å": {"Al1–C2": 1.97, "C2–C5": 1.54, "Al1–C9": 2.52, "C9–C12": 1.53, "Al1–O16": 1.88, "O16–C17": 1.47, "C17–C18": 1.47, "C18–C20": 1.36, "Al1–O21": 1.9, "C20–O21": 1.38, "C20–C22": 1.52, "C22–F23": 1.36, "C22–F24": 1.36, "C22–F25": 1.36, "C17–C26": 1.52, "C26–F27": 1.36, "C26–F28": 1.36, "C26–F29": 1.36}, "bader_charge_e": -2.14, "bader_charges_e": {"Al1": 2.07, "C2": -0.65, "C5": 0.03, "C9": -0.76, "C12": 0.02, "O16": -1.41, "C17": 0.01, "C18": -0.04, "C20": 0.44, "O21": -1.44, "C22": 1.72, "F23": -0.65, "F24": -0.62, "F25": -0.64, "C26": 1.7, "F27": -0.62, "F28": -0.65, "F29": -0.64}, "work_function_eV": {"clean": 4.06, "with_it": 4.25}, "largest_move_of_a_slab_atom_Å": 0.59, "wavenumbers_cm-1": "79i 41 46 48 52 60 63 74 80 99 102 125 136 151 156 168 183 190 209 214 242 249 281 290 305 335 344 350 360 396 436 477 486 501 509 525 561 582 594 611 622 649 679 728 756 820 845 855 913 918 923 941 967 974 1000 1039 1050 1075 1086 1132 1136 1171 1176 1182 1214 1239 1300 1363 1368 1370 1403 1418 1437 1444 1458 1559 2820 2887 2919 2935 2937 2954 2968 2971 2979 2994 3083", "structure_Å": "Al1 0.00 0.00 2.51; C2 -0.37 0.15 4.43; H3 0.44 0.76 4.86; H4 -0.32 -0.83 4.93; C5 -1.72 0.83 4.72; H6 -2.57 0.24 4.33; H7 -1.89 0.96 5.80; H8 -1.79 1.82 4.25; C9 -1.37 -2.11 2.41; H10 -2.19 -2.78 2.09; H11 -1.86 -1.47 3.16; C12 -0.28 -2.99 3.04; H13 0.66 -2.45 3.27; H14 0.02 -3.80 2.35; H15 -0.62 -3.45 3.98; O16 1.78 -0.31 1.99; C17 2.85 0.65 2.27; C18 2.37 1.96 2.70; H19 3.11 2.58 3.23; C20 1.14 2.52 2.51; O21 0.07 1.83 1.99; C22 0.77 3.76 3.30; F23 -0.38 4.34 2.85; F24 0.54 3.47 4.61; F25 1.75 4.69 3.27; C26 3.76 0.04 3.32; F27 3.13 -0.16 4.52; F28 4.24 -1.18 2.95; F29 4.82 0.85 3.56; Al(s) -1.20 -1.31 0.44; Al(s) 1.89 -0.89 0.18; Al(s) -0.36 1.38 0.14; Al(s) 3.94 1.14 0.39"}}, "notes": ["Whatever has over nine atoms other than H is in a wider cell than the rest. Each energy is taken against its own cell's clean slab.", "No barrier was sought between the gas and its adsorbed state."], "run_times": ["a search for a fragment's poses with the learned potential PET-MAD (139 atoms): 2,852 s on 16 vCPUs (AMD EPYC).", "a search for a step's saddles with the learned potential PET-MAD (139 atoms): 2,916 s on 16 vCPUs (AMD EPYC).", "rev-vdW-DF2 search for a saddle and its ends in our DFT code, with the learned potential PET-MAD choosing the steps, 2 runs (139 atoms): 800 to 1,417 s each on 16 vCPUs (AMD EPYC).", "rev-vdW-DF2 relaxation of a slab in our DFT code (110 atoms): 31 s on 16 vCPUs (AMD EPYC).", "rev-vdW-DF2 single point on a slab in our DFT code, with a search for lower electronic states, 3 runs (110 to 139 atoms): 26 to 761 s each on 16 vCPUs (AMD EPYC).", "r²SCAN+rVV10 single point on a slab in our DFT code, with a search for lower electronic states, 2 runs (110 to 139 atoms): 165 to 552 s each on 16 vCPUs (AMD EPYC).", "optB88-vdW single point on a slab in our DFT code, with a search for lower electronic states, 2 runs (110 to 139 atoms): 61 to 160 s each on 16 vCPUs (AMD EPYC).", "RPBE single point on a slab in our DFT code, with a search for lower electronic states, 2 runs (110 to 139 atoms): 47 to 136 s each on 16 vCPUs (AMD EPYC).", "searches for saddles and their ends with a learned potential, and not DFT (139 atoms): 37 s on one shared H100.", "rev-vdW-DF2 force constants of an adsorbate by finite differences in our DFT code, 5 runs (139 atoms): 1,137 to 1,641 s each on 16 vCPUs (AMD EPYC, Intel Xeon)."]}